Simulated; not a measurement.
{"formula": "SrCu2O2", "space_group": "I4_1/amd", "property": "barrier to an ion's migration", "of": {"ion": "Cu", "charge": 1, "mechanism": "vacancy", "path": "the easiest"}, "method": {"name": "r²SCAN in a supercell, on paths from nudged elastic bands in the learned potential PET-MAD", "program": "The DFT code, with UPET 0.3.1 and ASE 3.30 for the paths", "known_error": "For vacancies of singly charged cations in eleven crystals in our tests, plain r²SCAN missed measured barriers by 0.1 eV on average, and at worst by 0.3 eV."}, "notes": ["The barrier is the least energy, above the lowest form of one isolated vacancy, at which the hops that were found join into an endless path. The energy to make the vacancy, its binding to other defects, and zero-point motion are left out.", "The supercell has 80 atoms and repeats every 10.9 Å, with the crystal's lattice held. The vacancy is made by removing Cu⁺, against a uniform background charge, so no polaron goes with it.", "The potential's own figures, the neighbours at the saddle and the size corrections come from structures that the learned potential PET-MAD relaxed and DFT didn't. The potential was trained on r²SCAN, and has no notion of charge.", "Each energy has its own size correction, for the strain between the defect and its periodic copies, which the potential finds in a cell of 320 atoms.", "The search follows a limited number of forms and hops, and can miss a lower path.", "Fixed settings of the search for hops, unless a run says otherwise: BFGS relaxes the defect's forms to 0.015 eV/Å or for 150 steps, whichever comes first. Each hop is first relaxed halfway along, in up to 5 of the roomiest ways past the atoms in between. Only hops that may bear on a barrier, and a few more, get a band, by one of those ways. Another way gets one only if its middle lies below that band's top, so a lower way can be missed. A band starts with 5 to 9 images between its ends, and has springs of 1 eV/Å² and the improved tangent. FIRE moves it to 0.3 eV/Å or for 25 steps, and then, with its top image climbing and looser limits for the others, to 0.04 eV/Å or for 80 steps. A band that passes a resting place is split there. A top image that hasn't settled is then moved on its own, by BFGS. A hop is given up if its ends relax to other places, if over 0.12 eV/Å is left on its top image, or if an atom jumps over 2.2 Å between images. In a larger cell BFGS relaxes each form and saddle to 0.01 eV/Å or for 110 steps, with a saddle kept from moving along its band. Any band still running 120 minutes into the search is stopped, and so is any relaxation at 180 minutes.", "Fixed settings of DFT's correction of a hop: it takes up to 10 quasi-Newton steps, which start from the potential's force constants and move no atom over 0.2 Å. They end once the next is predicted to change the energy by under 0.02 eV, or 0.06 after the last that is allowed, and that change is added. A saddle whose first forces reach 0.15 eV/Å (rms) is also tested by a step off it, if any step is left.", "The remaining notes are on the crystal's structure and ground state.", "r²SCAN binds monovalent Cu in oxides too weakly against divalent Cu and the metal, by about 0.1 eV for each Cu atom in our test against measurement. So it makes Cu₂O unstable against CuO and Cu, though the real one is stable.", "r²SCAN puts Cu's and Ag's filled d levels too high, so such a compound's gap is typically 0.8 to 1.5 eV too narrow, and can close."], "caution": "Some of these results are doubtful; see the notes after them.", "structure": {"origin_choice": 2, "cell": {"a": 5.459, "c": 9.795}, "sites": [["Sr", "4a", 0, 0.75, 0.125], ["Cu", "8d", 0, 0, 0.5], ["O", "8e", 0, 0.25, 0.1251]], "relaxed_in": "r²SCAN", "starting_structure": "a calculated one from the Materials Project"}, "values": {"barrier_eV": 0.64, "path_crosses_the_crystal": "in all three directions", "hops_calculated_in_DFT": [{"between": "two Cu sites", "length_Å": 3.12, "direction": "along ⟨111⟩", "saddle_above_the_lowest_form_eV": 0.64}], "neighbours_of_the_moving_ion": {"at_the_limiting_saddle": "2 O at 1.99 Å and 2 Cu at 2.56 Å", "nearest_other_atom_there": "O at 2.69 Å", "nearest_O_there_had_they_not_moved": "2.18 Å", "nearest_O_when_it_is_on_its_lattice_site": "2 at 1.83 Å"}, "size_correction_in_the_barrier_eV": 0.0, "by_the_learned_potential_alone": {"barrier_eV": 0.67, "energies_along_the_limiting_hop_without_size_correction_eV": [0.0, 0.23, 0.64, 0.67, 0.6, 0.21, 0.0], "limiting_hop_bows_by_Å": 0.2}}, "ground_state": {"method": "r²SCAN", "program": "dft", "energy_above_hull_meV_per_atom": 29, "magnetic_order": "none"}, "notes_on_the_results": {"notes": ["For the vacancy and the saddle, DFT's energy is that of a structure which the potential relaxed and DFT didn't, since DFT's forces on it were already small.", "On the potential's vacancy and saddle, r²SCAN found forces of 0.06 eV/Å (rms), for which the change from relaxing, under 0.02 eV, was only estimated.", "Of 2 candidate hops, the potential has a finished band for each. With no correction for the cell's size, it has the limiting hop's top at 0.67 eV. The lowest hop that this calculation left to the potential is one of 2.73 Å along a, with its top at 0.97 eV.", "In the supercell the potential has 0.67 eV for the saddle that limits its own easiest path, and on the same structures, with no atom moved, a second potential, PET-OMat, has 0.58 eV."]}, "run_times": {"this_property": ["The learned potential PET-MAD, relaxations and nudged elastic bands for a vacancy's hops, then single points of the smaller cell in PET-OMat (79 atoms, at least 2 paths, minima and saddles relaxed again with 319 atoms): 1.8 min on 16 vCPUs (AMD EPYC).", "The learned potential PET-MAD, finite-difference Hessian to precondition DFT's steps, 2 runs (79 atoms): 74 to 76 s each on 4 vCPUs (AMD EPYC).", "r²SCAN single point, 2 runs (79 atoms, 1 k-point, charged cell): 34 to 35 s each on 4 vCPUs (AMD EPYC).", "Together these used 44 vCPU-minutes."]}}